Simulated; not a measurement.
{"formula": "Ca3Ni2Zn7", "space_group": "R-3m", "property": "optical response and colour of a metal", "method": {"name": "r²SCAN", "program": "dft", "known_error": "In our tests on 21 metals, its reflectance near 633 nm missed the measured one by 4 percentage points in the median, but by 19 to 28 in copper, TiN and AuAl₂, and in an earlier test by 38 in VN."}, "notes": ["The spectrum is that of independent particles, without local fields or spin–orbit coupling. The free electrons' damping isn't calculated, but taken as 0.1 eV. The transitions between bands are smeared by 0.1 eV, and their lifetimes, which would smooth peaks and dips, are left out.", "A reflectance is a flat surface's at normal incidence, and the colour is that of its mirror reflection in daylight. They and ε are means over polarisations. The film is free-standing and has that mean ε, and the sunlight is AM1.5G. The sphere is far smaller than the wavelength, and a value for a range is a mean over photon energy. The dip is the lowest clear local minimum from 390 to 750 nm, and its place is only rough.", "The lowest plasmon is taken as the first energy at which ε₁ rises through zero with an ε₂ under 2, or under 5 if that zero is sharp. The strongest peak of energy loss can lie far higher. Over 8 eV ε₁ often grazes zero, so the plasmon can be many eV wide, and another zero could have counted. Its energy hasn't been tested against measurement."], "structure": {"cell": {"a": 5.387, "c": 25.004}, "sites": [["Ca", "3a", 0, 0, 0], ["Ca", "6c", 0, 0, 0.1447], ["Ni", "6c", 0, 0, 0.3316], ["Zn", "3b", 0, 0, 0.5], ["Zn", "18h", 0.1641, 0.8359, 0.4097]], "relaxed_in": "r²SCAN", "starting_structure": "a calculated one from the Alexandria database"}, "values": {"unscreened_plasma_energy_of_free_electrons_eV": 3.99, "least_unscreened_plasma_energy_over_polarisations_eV": 3.76, "polarisation_of_plasmon_and_onset": "along c", "lowest_plasmon_eV": 11.86, "interband_onset_eV": null, "reflectance_percent": {"450 nm": 65, "550 nm": 63, "633 nm": 62, "650 nm": 64}, "permittivity_at_633_nm": {"ε1": -8.7, "ε2": 14}, "dip_in_reflectance": {"wavelength_nm": 610, "reflectance_percent": 61}, "interband_ε2": {"0.5 eV": 134, "0.75 eV": 63, "1 eV": 34, "1.25 eV": 28, "1.5 eV": 22, "2 eV": 14, "3 eV": 7.1, "5 eV": 4.7}, "plasmonic_quality_−ε1/ε2_at_633_nm": 0.64, "colour_CIELAB": {"L*": 83, "a*": -1, "b*": -2, "C*": 2}, "sunlight_absorbed_by_an_opaque_piece_percent": 30, "daylight_through_a_10_nm_film_percent": 28, "width_of_hyperbolic_range_eV": 0.0, "absorption_of_a_small_sphere_in_water_um2_per_um3": {"400 to 700 nm": 20, "700 to 1350 nm": 4.3}, "mean_interband_ε2_from_800_to_2500_nm": 48}, "ground_state": {"method": "r²SCAN", "program": "dft", "energy_above_hull_meV_per_atom": 55, "magnetic_order": "none"}, "notes_on_the_results": {"notes": ["The free electrons' plasma energy is 3.99 eV (3.8 across c and 4.4 along c). The plasmon is given for light polarised along c, where the crystal conducts best. With the transitions between bands, the lowest plasmon lies at 11.86 eV, where that polarisation's ε₁ rises through zero and ε₂, with the free electrons' part, is 0.68.", "For light polarised along c, the ε₂ of the transitions between bands is already over 1 at 0.3 eV, the lowest energy that is looked at, so no onset is given. A clear window, in which it stays under 1 just above the plasmon, is looked for only where the plasmon lies under 5 eV.", "At 633 nm, by axis, ε is −5.0 + 13i across c and −16 + 14i along c. Depending on the polarisation, it reflects 56% across c and 75% along c, a contrast of 19 points.", "Between 0.5 and 5 eV, a small sphere of it in water absorbs with its most prominent peak at 3.62 eV, where its cross-section for each volume is 85 μm² per μm³ and ε is −3.5 + 3.0i for the polarisation that absorbs most. The sphere's plasmon needs ε₁ near −3.5 and a small ε₂."]}, "run_times": {"this_property": ["r²SCAN single point with independent-particle optics (12 atoms, 320 k-points, 164 bands, k·p interpolation between the k-points): 2.3 min on 4 vCPUs (AMD EPYC)."]}}